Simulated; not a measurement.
{"formula": "CaRh2GaP", "space_group": "I4mm", "property": "orbital make-up of the electronic states", "method": {"name": "r²SCAN, with Löwdin's projections of the states", "program": "our DFT code", "known_error": "In our tests on 61 crystals, our DFT code and VASP agreed within 0.05 eV on a centre and 1 point on a share nine times in ten, but another choice of orbitals often changes a share by 10 to 60% of itself, and typically moves a centre by 0.1 eV, or by 0.3 for an early metal's d and 0.7 for a metal's p."}, "notes": ["Our DFT code projects the states on free atoms' orbitals, made orthogonal by Löwdin's method, and our own script averages over energy, so counts and shares are approximate.", "A shell's centre is the mean energy of the middle 80% of its filled states, over all its element's atoms, and its marks are the means around their 10% and 90% points. Its count includes its share of the bonds, so a formally empty shell has one too.", "Energies are from the Fermi level, and states are counted down to −12 eV, or −17 for Ga 4s, Ga 4p and P 3p. A shell may have gaps between its marks, so its centre is a mean and needn't be a level. Weight in a distant band can pull a mark far out, and the centre too.", "Densities of states are of both spins, and are converged to about 5%, except beside narrow peaks and in dips. Those at the Fermi level are averaged over about 0.1 eV, so beside a steep edge they take in its tail.", "The rest of the states lies in shells that aren't named, such as most elements' outer s, or in no orbital, as between the atoms. Most metals' empty p shells aren't projected on, so their neighbours' counts and shares take in part of that weight.", "The empty d shell of Ca is projected on for the shares, and not for the counts.", "The d shell of Ca is wide enough to take in part of the neighbours' states, so its weight at the Fermi level can be too high."], "structure": {"cell": {"a": 4.07, "c": 10.199}, "sites": [["Ca", "2a", 0, 0, 0], ["Rh", "4b", 0, 0.5, 0.2371], ["Ga", "2a", 0, 0, 0.3762], ["P", "2a", 0, 0, 0.6278]], "relaxed_in": "r²SCAN", "starting_structure": "a calculated one from the Open Quantum Materials Database"}, "values": {"filled_shells": {"Rh 4d": {"electrons_per_atom": 8.4, "centre_eV": -3.12, "lower_mark_eV": -5.6, "upper_mark_eV": -1.4}, "Ga 4s": {"electrons_per_atom": 1.3, "centre_eV": -6.76, "lower_mark_eV": -8.6, "upper_mark_eV": -1.7}, "Ga 4p": {"electrons_per_atom": 2.3, "centre_eV": -3.27, "lower_mark_eV": -7.0, "upper_mark_eV": -0.9}, "P 3p": {"electrons_per_atom": 3.7, "centre_eV": -4.81, "lower_mark_eV": -6.7, "upper_mark_eV": -1.4}}, "states_at_the_fermi_level_per_eV_per_atom": 0.27, "mean_states_per_eV_per_atom_in_ranges_from_the_fermi_level": {"−1.5 to 0 eV": 0.38, "−0.3 to 0 eV": 0.27, "0 to 0.3 eV": 0.31, "0 to 1.5 eV": 0.48}, "shares_at_the_fermi_level_percent": {"Rh 4d": 41, "P 3p": 16, "Ca 3d": 14, "Ga 4p": 12, "Ga 4s": 3, "the rest": 13}, "states_at_the_fermi_level_per_eV_per_atom_of_its_element": {"Ca 3d": 0.18, "Rh 4d": 0.28, "Ga 4s": 0.046, "Ga 4p": 0.17, "P 3p": 0.22}}, "ground_state": {"method": "r²SCAN", "program": "our DFT code", "energy_above_hull_meV_per_atom": 0, "magnetic_order": "none"}, "notes_on_the_results": {"notes": ["Within 1.5 eV of the Fermi level the density of states, per eV and atom and averaged over about 0.1 eV, is highest (0.75) at +1.05 eV. It stays above half of that from +0.28 to +1.43 eV. Within 1.5 eV of the Fermi level it is lowest (0.27) at −0.10 eV."]}, "run_times": {"this_property": ["Our DFT code, r²SCAN single point with density of states, 2 runs (5 atoms, 9×9×9 k-mesh, 17×17×17 k-mesh for the density of states): 51 to 53 s each on 4 vCPUs (AMD EPYC).", "Of these, the runs added for the analysis of the shells (methods run: r²SCAN) used 3.4 vCPU-minutes.", "Of these, the runs added for the analysis of the Fermi level (methods run: r²SCAN) used 3.5 vCPU-minutes.", "A calculation may also rest on runs that weren't added for it."]}}